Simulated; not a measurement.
{"material": "amorphous Ge₆Se₅₆Te₃₈", "family": "infrared chalcogenide glasses", "design": {"base": "Se", "second": "Te", "second_percent": 38, "third": "Ge", "third_percent": 6, "fourth": null, "fourth_percent": 0}, "nominal_atomic_percent": {"Ge": 6.0, "Se": 56.0, "Te": 38.0}, "method": "One cell of this glass, which learned potentials quenched from the melt and DFT then relaxed. One cell's values scatter about the glass's. The melts were cooled under a load, which was chosen to bring six trial glasses near their measured densities. So fast a quench leaves more disorder than a real glass has, and the composition may really crystallise or unmix. VASP then calculated the cells in r²SCAN+rVV10 at one k-point, without spin. A cell counts as relaxed if no force is over 0.15 eV/Å. A learned potential proposes how the ions follow a strain or a field, and directions in which it slides are pinned. That can leave one cell's modulus a fifth too high. The moduli are Voigt's averages, an upper bound. Neighbours are counted within 0.4 Å of the sum of their covalent radii but not across four-membered rings, and their means are over the atoms. The mean bond length averages each kind of bond's median. The formation energy is from the elements' crystals and molecules, whose runs had their own cutoff and k-meshes, with no correction. The electrons' responses are plain r²SCAN's. The spectrum is of independent electrons on a finer mesh, with the empty bands raised by HSE06's shift. Tauc's line is fitted where α is 100,000 to 400,000 per cm. The index is at 1550 nm, from that spectrum alone. The index leaves out the defects' absorption, below the Tauc gap or under 0.25 eV in r²SCAN. A nearly gapless cell's index can be a fifth from the others'.", "check_against_measurements": {"summary": "Against measurements on chalcogenide films and glasses, this method's mean error, and its root-mean-square error in a change, were: density 3% low and 4% (32 cases, and 1 with no value); Young's modulus 14% low and 20% (32 cases); index 7% high and 11% (18 cases); dielectric constant κ 4% high and 24% (8 cases, and 2 with no value); Tauc gap 22% low and 29% (27 cases). Over amorphous materials of all sorts, they were 1% high and 2% for 50 bond lengths, and 1% high and 13% for 53 coordination numbers. Between like materials the Tauc gap did no better than predicting no change. There were too few cases to judge dielectric constant κ. No formation energy or thermal conductivity was compared.", "properties": {"density": {"bar": "met", "least_change_taken_as_resolved": "10%"}, "Young's modulus": {"bar": "missed, with an error in a change of 20%, against a bar of 13% and 44% for predicting no change", "least_change_taken_as_resolved": "22%"}, "refractive index": {"bar": "missed, with an error in a change of 11%, against a bar of 3.5% and 22% for predicting no change", "least_change_taken_as_resolved": "13%"}, "mean bond length": {"bar": "missed, with an error in a change of 2.7% among films, against a bar of 2% and 22% for predicting no change", "least_change_taken_as_resolved": "4%"}, "mean coordination number": {"bar": "missed, with an error in a change of 13% (15% among films), against a bar of 10% and 69% for predicting no change", "least_change_taken_as_resolved": "17%"}}, "failed": {"Tauc gap, between like materials": "an error in a change of 29%, against a bar of 9% and 24% for predicting no change"}}, "atoms_in_the_cell": {"Ge": 6, "Se": 56, "Te": 38}, "density_g_per_cm3": 4.808, "youngs_modulus_gpa": 13.486, "mean_coordination": 2.26, "mean_bond_length_angstrom": 2.54, "formation_energy_ev_per_atom": 0.052, "bulk_modulus_gpa": 11.918, "shear_modulus_gpa": 5.142, "failures": [], "structure_from_the_learned_potential": {"cubic_cell_side_angstrom": 14.898, "positions_angstrom": {"Ge": [[12.857, 6.327, 5.215], [0.455, 8.749, 5.759], [10.357, 9.49, 13.228], [9.506, 7.717, 6.089], [4.524, 2.574, 5.172], [11.491, 11.29, 0.418]], "Se": [[8.687, 2.732, 7.871], [4.515, 4.564, 8.337], [13.232, 0.6, 1.464], [3.146, 3.798, 11.93], [0.706, 11.943, 4.19], [4.403, 1.84, 7.448], [9.887, 11.019, 11.401], [0.712, 11.025, 6.391], [14.043, 4.012, 13.369], [13.994, 0.095, 12.798], [12.103, 6.124, 9.595], [9.131, 6.045, 3.142], [11.608, 2.422, 10.078], [9.921, 13.926, 2.808], [2.358, 8.07, 4.537], [9.644, 8.295, 3.779], [0.442, 1.896, 7.756], [3.618, 0.798, 3.775], [14.685, 5.533, 6.515], [6.571, 3.529, 4.41], [5.85, 9.686, 2.741], [6.711, 13.676, 6.713], [12.723, 4.93, 3.292], [2.859, 12.053, 3.214], [13.214, 14.61, 5.357], [7.155, 7.573, 13.293], [1.51, 10.167, 9.806], [14.637, 10.635, 11.341], [7.484, 7.01, 7.035], [0.408, 3.942, 0.498], [8.306, 3.594, 13.982], [1.088, 10.912, 14.799], [13.285, 4.111, 9.897], [12.841, 11.473, 2.344], [10.916, 5.829, 6.474], [13.338, 8.516, 4.434], [5.619, 7.453, 3.456], [3.876, 10.682, 7.504], [12.64, 9.85, 13.814], [4.38, 9.859, 12.256], [10.226, 9.609, 7.381], [8.229, 14.378, 12.521], [9.422, 10.075, 0.438], [6.488, 10.944, 4.676], [8.931, 4.076, 11.737], [2.679, 2.131, 2.107], [2.085, 0.472, 10.519], [10.88, 1.955, 7.875], [12.815, 12.509, 8.767], [3.87, 5.993, 0.225], [1.965, 7.362, 14.745], [8.139, 12.795, 1.795], [10.995, 13.46, 14.403], [4.493, 13.661, 12.428], [14.888, 7.534, 7.741], [12.447, 7.277, 11.587]], "Te": [[9.639, 1.523, 2.181], [2.885, 10.058, 1.597], [3.506, 6.514, 6.346], [8.791, 2.31, 4.813], [2.997, 4.55, 4.437], [14.469, 1.091, 10.169], [1.841, 13.95, 12.648], [4.81, 13.101, 14.877], [11.172, 10.999, 5.423], [8.681, 7.247, 9.424], [4.156, 14.186, 6.701], [6.528, 8.814, 10.987], [12.128, 13.333, 12.137], [4.507, 2.493, 0.211], [9.794, 7.087, 12.425], [8.038, 0.765, 10.241], [6.944, 12.874, 9.207], [2.379, 4.709, 9.712], [6.757, 4.534, 10.32], [2.81, 8.32, 11.028], [9.884, 13.4, 6.096], [7.039, 6.289, 1.714], [12.715, 10.08, 9.792], [6.102, 13.081, 3.308], [12.588, 2.872, 4.868], [14.625, 12.778, 1.031], [6.222, 0.495, 0.809], [0.362, 6.245, 1.524], [3.015, 12.673, 8.953], [5.633, 2.044, 11.065], [12.029, 2.56, 13.72], [14.385, 1.181, 3.495], [0.487, 14.508, 6.739], [10.401, 4.36, 0.3], [7.569, 11.932, 12.154], [6.299, 10.235, 8.243], [10.316, 13.066, 8.843], [4.972, 5.717, 12.793]]}}, "structure_relaxed_by_dft": {"cubic_cell_side_angstrom": 14.966, "positions_angstrom": {"Ge": [[12.792, 6.499, 5.14], [0.368, 8.813, 5.859], [10.286, 9.617, 13.246], [9.422, 7.998, 5.885], [4.409, 2.709, 5.182], [11.384, 11.501, 0.355]], "Se": [[9.437, 1.936, 8.132], [4.85, 4.521, 8.258], [13.334, 0.769, 1.518], [3.599, 3.543, 11.881], [0.474, 12.014, 4.294], [4.781, 2.074, 7.477], [9.671, 11.168, 11.496], [0.67, 11.086, 6.485], [14.455, 3.993, 13.405], [14.228, 14.963, 12.997], [12.177, 5.998, 9.623], [9.365, 6.409, 2.681], [12.3, 2.312, 10.46], [9.962, 14.383, 2.85], [2.281, 8.153, 4.613], [9.676, 8.585, 3.579], [0.948, 1.795, 7.965], [3.732, 0.733, 3.964], [14.464, 5.572, 6.563], [6.209, 3.903, 4.152], [5.5, 9.612, 2.972], [6.724, 13.638, 7.234], [12.751, 5.085, 3.211], [2.581, 12.062, 3.259], [13.3, 14.903, 5.578], [7.034, 8.276, 12.879], [1.094, 10.229, 9.585], [14.459, 10.447, 11.317], [7.369, 7.376, 6.915], [0.678, 3.976, 0.498], [8.733, 3.588, 13.699], [0.865, 11.108, 14.809], [13.632, 4.212, 9.986], [12.674, 11.695, 2.345], [10.781, 6.084, 6.337], [13.356, 8.697, 4.459], [5.656, 7.315, 3.249], [3.942, 10.79, 7.57], [12.558, 9.995, 13.883], [3.855, 9.274, 11.886], [10.16, 9.866, 7.192], [7.685, 14.466, 12.837], [9.316, 10.244, 0.379], [6.807, 10.645, 4.734], [9.475, 4.069, 11.481], [2.603, 1.719, 2.172], [2.594, 0.168, 10.915], [11.704, 1.448, 8.277], [12.658, 12.399, 8.979], [4.03, 6.126, 0.03], [2.07, 7.427, 14.555], [8.251, 13.015, 1.999], [10.973, 13.694, 14.415], [4.276, 12.496, 13.001], [14.766, 7.579, 7.803], [12.337, 7.206, 11.627]], "Te": [[9.421, 1.877, 2.344], [2.457, 10.09, 1.624], [3.389, 6.511, 6.234], [8.458, 2.859, 4.727], [2.377, 4.288, 4.913], [0.14, 1.071, 10.405], [1.799, 13.407, 12.835], [4.828, 12.92, 0.46], [11.283, 11.331, 5.394], [8.653, 7.462, 9.31], [4.212, 14.199, 6.907], [6.018, 8.406, 10.5], [12.217, 13.603, 12.198], [4.373, 2.383, 0.369], [9.61, 7.274, 12.337], [8.859, 0.671, 10.485], [6.733, 13.115, 9.804], [2.74, 4.525, 9.691], [7.284, 4.514, 10.142], [2.297, 8.073, 10.294], [9.924, 13.649, 6.105], [7.217, 6.658, 1.32], [12.375, 9.916, 9.982], [6.388, 12.928, 3.774], [12.654, 3.084, 4.852], [14.485, 13.021, 1.095], [6.174, 0.401, 0.825], [0.553, 6.338, 1.356], [3.044, 12.969, 9.141], [6.388, 1.898, 10.895], [12.409, 2.589, 13.804], [14.452, 1.295, 3.617], [0.482, 14.524, 6.924], [10.709, 4.568, 14.921], [7.479, 11.978, 12.636], [6.301, 10.648, 8.402], [10.227, 13.066, 8.855], [5.075, 5.518, 12.767]]}}, "run_times": ["melt and quench on a learned NEP in LAMMPS, and an anneal on PET-MAD-S 1.6, 6 runs (100 atoms): 713 to 982 s each on 4 vCPUs (AMD EPYC, Intel Xeon).", "r²SCAN+rVV10 relaxation in VASP, 6 runs (100 atoms): 1,008 to 2,959 s each on 16 vCPUs (AMD EPYC, Intel Xeon).", "a step, with no result, 4 runs: 146 to 4,883 s each on 16 vCPUs (AMD EPYC, Intel Xeon).", "r²SCAN+rVV10 elastic constants in VASP, 6 runs (100 atoms): 845 to 2,339 s each on 16 vCPUs (AMD EPYC, Intel Xeon).", "HSE06 levels in VASP, 4 runs (100 atoms): 243 to 273 s each on 16 vCPUs (AMD EPYC, Intel Xeon).", "r²SCAN optical spectrum in VASP, 4 runs (100 atoms): 642 to 900 s each on 16 vCPUs (AMD EPYC, Intel Xeon)."]}